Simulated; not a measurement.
{"formula": "Ti2NiIr2AgAl2", "space_group": "P-4m2", "property": "electric field gradients and quadrupole couplings", "method": {"name": "r²SCAN", "program": "our DFT code", "known_error": "These runs use our DFT code's usual PAW data, as the ground state did."}, "notes": ["The gradients are for atoms at rest. Vzz is the tensor's principal value of largest size. A coupling is the size of eQVzz/h, for the isotope's tabulated quadrupole moment Q (Stone, IAEA, INDC(NDS)-0833, 2021). A site's number counts its element's sites in the structure's order.", "Spin–orbit coupling is left out, which can move the gradients at and beside Ir. In our tests it moved some heavy elements' by next to nothing, and Bi's in Bi₂Se₃ by over half.", "The remaining notes are on the crystal's structure and ground state.", "r²SCAN can give a metal moments that are too large, or that the real one lacks, and can choose the wrong order."], "caution": "Some of these results are doubtful; see the notes after them.", "structure": {"cell": {"a": 4.309, "c": 6.198}, "sites": [["Ti", "2g", 0, 0.5, 0.2399], ["Ni", "1a", 0, 0, 0], ["Ir", "1b", 0.5, 0.5, 0], ["Ir", "1d", 0, 0, 0.5], ["Ag", "1c", 0.5, 0.5, 0.5], ["Al", "2g", 0, 0.5, 0.757]], "relaxed_in": "r²SCAN", "starting_structure": "a calculated one from the Open Quantum Materials Database"}, "values": {"sites": {"Ti": {"Vzz_1e21_V_per_m2": -0.39, "asymmetry": 0.48, "isotope": "49Ti", "quadrupole_coupling_size_MHz": 2.34, "highest_NQR_line_MHz": 0.49}, "Ni": {"Vzz_1e21_V_per_m2": -0.38, "asymmetry": 0.21, "isotope": "61Ni", "quadrupole_coupling_size_MHz": 1.5, "highest_NQR_line_MHz": 0.754}, "Ir1": {"Vzz_1e21_V_per_m2": -5.82, "asymmetry": 0.14, "Vzz_axis": "along c", "isotope": "191Ir", "quadrupole_coupling_size_MHz": 115, "highest_NQR_line_MHz": 57.6}, "Ir2": {"Vzz_1e21_V_per_m2": 4.57, "asymmetry": 0.01, "Vzz_axis": "along c", "isotope": "191Ir", "quadrupole_coupling_size_MHz": 90.2, "highest_NQR_line_MHz": 45.1}, "Ag": {"Vzz_1e21_V_per_m2": 1.25, "asymmetry": 0.04}, "Al": {"Vzz_1e21_V_per_m2": -0.1, "asymmetry": 0.82, "isotope": "27Al", "quadrupole_coupling_size_MHz": 0.34, "highest_NQR_line_MHz": 0.093}}}, "ground_state": {"method": "r²SCAN", "program": "our DFT code", "energy_above_hull_meV_per_atom": 104, "magnetic_order": "antiferromagnetic"}, "notes_on_the_results": {"notes": ["By Löwdin's projections in our DFT code, Ir1's d orbitals hold 8.10 electrons, and dxy + dx²−y² − (dxz + dyz)/2 − dz² is −0.06, with z along the axis of Vzz; Ir2's d orbitals hold 8.13 electrons, and dxy + dx²−y² − (dxz + dyz)/2 − dz² is +0.06, with z along the axis of Vzz. These counts move charge from anions to cations, so they compare only between sites with like neighbours, and to about 0.03 electron. A positive imbalance makes Vzz more positive, but uneven p orbitals, which aren't counted, often outweigh it.", "The gradient at Ir1 and Ir2 is less sure than the known error says.", "The gradient at Ni is less sure than the known error says. In our repeats of gradients over 0.3 × 10²¹ V/m² that passed our other checks, our DFT code's and VASP's sizes differed by over a quarter at 17 of 48 sites of Ni, against 4% of the sites of most other elements.", "At Ti, Ni, Ag and Al, a coarser mesh of k-points may change the gradient by up to a quarter, or by 0.04 × 10²¹ V/m² where it is small.", "The gradients are those of the magnetic state, whose order, uneven filling of the orbitals or slight distortion can give a site a gradient or an asymmetry that the structure's symmetry forbids. Where it makes a site's atoms differ, the largest is given. Vzz runs from −0.39 to −0.37 at Ti and from −0.10 to +0.09 at Al. An NQR line leaves out the hyperfine field of that order, which would split it.", "Where the asymmetry is near 1, Vzz's sign and axis say little."]}, "run_times": {"this_property": ["Our DFT code, r²SCAN single point with electric field gradients (16 atoms, 864 k-points, spin-polarised): 2.1 min on 16 vCPUs (Intel Xeon).", "Our DFT code, r²SCAN single point with electric field gradients on a coarser k-mesh as a check (16 atoms, 384 k-points, spin-polarised): 9.7 min on 4 vCPUs (Intel Xeon).", "Our DFT code, r²SCAN single point (16 atoms, 384 k-points, spin-polarised): 2.1 min on 16 vCPUs (Intel Xeon).", "Together these used 1.8 vCPU-hours."]}}